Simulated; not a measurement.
{"series": "F (off-centre in a vacancy of Ru) paired with another guest in Ru", "what_changes": "the other guest", "about": "These values are gathered from the members' own records, and the series may have further members that aren't given here. A pair of members is compared in the methods that have both. The methods disagree on it if two put it in opposite orders, each by more than any stated margin, and it's otherwise too close to tell if one is within that margin. Signs are counted likewise. A percentage is null where the mean size is within the margin. Agreement between methods doesn't show that they're right.", "quantities": [{"quantity": "the greatest binding energy among the forms calculated, positive where the two attract, in eV", "methods_and_checks": ["Plane-wave PAW DFT in VASP 6.6.1, at 0 K and with no zero-point energy, in one periodic supercell of the ideal crystal. The learned potential PET-MAD proposed starts, and r²SCAN relaxed them. PBEsol and RPBE are single points on those structures, scaled to each one's own volume, and might themselves prefer others. All three share r²SCAN's corrections for a denser k-mesh and for elastic images. Against five measured pairs of substitutional metals in Cu and Ag, r²SCAN's mean error is 0.03 eV (29%), and it missed our mark on their differences, so close members may be out of order. It binds six measured pairs with interstitial guests in Nb and Ta 8 to 80% too weakly, which met our mark for two interstitials, and missed it for an interstitial with a substitutional guest. Compounds haven't been checked. In three tests in Al and Cu, a larger cell moved r²SCAN's values by 0.001 to 0.08 eV (2 to 60%)."], "members": [{"member": "Al (in place of Ru)", "note": "r²SCAN's are 1.86 Å apart. Its own record lists doubts.", "r²SCAN": 0.761, "PBEsol": 0.755, "RPBE": 0.73}, {"member": "C (between the sites)", "note": "r²SCAN's are 2.36 Å apart. Its own record lists doubts.", "r²SCAN": 0.877, "PBEsol": 0.859, "RPBE": 0.749}, {"member": "Cl (off-centre in a vacancy of Ru)", "note": "r²SCAN's are 2.56 Å apart. Its own record lists doubts.", "r²SCAN": 1.488, "PBEsol": 1.389, "RPBE": 1.344}, {"member": "Cu (in place of Ru)", "note": "r²SCAN's are 2.23 Å apart. Its own record lists doubts.", "r²SCAN": 0.511, "PBEsol": 0.501, "RPBE": 0.495}, {"member": "F (off-centre in a vacancy of Ru)", "note": "r²SCAN's are 2.22 Å apart. Its own record lists doubts.", "r²SCAN": 1.528, "PBEsol": 1.52, "RPBE": 1.464}, {"member": "H (between the sites)", "note": "r²SCAN's are 2.23 Å apart. Its own record lists doubts.", "r²SCAN": 0.48, "PBEsol": 0.465, "RPBE": 0.417}, {"member": "Mo (in place of Ru)", "note": "r²SCAN's are 2.08 Å apart. Its own record lists doubts.", "r²SCAN": 0.458, "PBEsol": 0.447, "RPBE": 0.41}, {"member": "N (between the sites)", "note": "r²SCAN's are 2.42 Å apart. Its own record lists doubts.", "r²SCAN": 1.313, "PBEsol": 1.302, "RPBE": 1.21}, {"member": "O (between the sites)", "note": "r²SCAN's are 2.15 Å apart. Its own record lists doubts.", "r²SCAN": 2.151, "PBEsol": 2.26, "RPBE": 2.048}, {"member": "S (in place of Ru)", "note": "r²SCAN's are 2.58 Å apart. Its own record lists doubts.", "r²SCAN": 1.414, "PBEsol": 1.353, "RPBE": 1.332}, {"member": "Si (in place of Ru)", "note": "r²SCAN's are 2.38 Å apart. Its own record lists doubts.", "r²SCAN": 0.408, "PBEsol": 0.454, "RPBE": 0.445}, {"member": "Ti (in place of Ru)", "note": "r²SCAN's are 1.98 Å apart. Its own record lists doubts.", "r²SCAN": 0.975, "PBEsol": 0.963, "RPBE": 0.907}], "agreement": {"margin": 0.02, "all methods": {"on_each_member's_sign": {"agree": 12, "disagree": 0}, "on_each_pair's_order": {"agree": 61, "disagree": 2, "too_close_to_tell": 3}}, "PBEsol against r²SCAN": {"on_each_member's_sign": {"agree": 12, "disagree": 0}, "on_each_pair's_order": {"agree": 63, "disagree": 0, "too_close_to_tell": 3}, "mean_difference": -0.008, "mean_absolute_difference_as_percent_of_the_mean_size": 3.3, "mean_absolute_difference_in_changes_between_members_as_percent_of_their_mean_size": 8.0}, "RPBE against r²SCAN": {"on_each_member's_sign": {"agree": 12, "disagree": 0}, "on_each_pair's_order": {"agree": 61, "disagree": 2, "too_close_to_tell": 3}, "mean_difference": -0.0677, "mean_absolute_difference_as_percent_of_the_mean_size": 7.2, "mean_absolute_difference_in_changes_between_members_as_percent_of_their_mean_size": 9.1}}}, {"quantity": "the binding energy of the closest form calculated (r²SCAN's lowest of any within 0.15 Å of the least distance), positive where the two attract, in eV", "methods_and_checks": ["Plane-wave PAW DFT in VASP 6.6.1, at 0 K and with no zero-point energy, in one periodic supercell of the ideal crystal. The learned potential PET-MAD proposed starts, and r²SCAN relaxed them. PBEsol and RPBE are single points on those structures, scaled to each one's own volume, and might themselves prefer others. All three share r²SCAN's corrections for a denser k-mesh and for elastic images. Against five measured pairs of substitutional metals in Cu and Ag, r²SCAN's mean error is 0.03 eV (29%), and it missed our mark on their differences, so close members may be out of order. It binds six measured pairs with interstitial guests in Nb and Ta 8 to 80% too weakly, which met our mark for two interstitials, and missed it for an interstitial with a substitutional guest. Compounds haven't been checked. In three tests in Al and Cu, a larger cell moved r²SCAN's values by 0.001 to 0.08 eV (2 to 60%)."], "members": [{"member": "Al (in place of Ru)", "note": "r²SCAN's are 1.86 Å apart. Its own record lists doubts.", "r²SCAN": 0.761, "PBEsol": 0.755, "RPBE": 0.73}, {"member": "C (between the sites)", "note": "r²SCAN's are 2.36 Å apart. Its own record lists doubts.", "r²SCAN": 0.877, "PBEsol": 0.859, "RPBE": 0.749}, {"member": "Cl (off-centre in a vacancy of Ru)", "note": "r²SCAN's are 2.56 Å apart. Its own record lists doubts.", "r²SCAN": 1.488, "PBEsol": 1.333, "RPBE": 1.282}, {"member": "Cu (in place of Ru)", "note": "r²SCAN's are 2.23 Å apart. Its own record lists doubts.", "r²SCAN": 0.511, "PBEsol": 0.501, "RPBE": 0.495}, {"member": "F (off-centre in a vacancy of Ru)", "note": "r²SCAN's are 2.22 Å apart. Its own record lists doubts.", "r²SCAN": 1.528, "PBEsol": 1.52, "RPBE": 1.464}, {"member": "H (between the sites)", "note": "r²SCAN's are 2.05 Å apart. Its own record lists doubts.", "r²SCAN": 0.468, "PBEsol": 0.433, "RPBE": 0.402}, {"member": "Mo (in place of Ru)", "note": "r²SCAN's are 2.08 Å apart. Its own record lists doubts.", "r²SCAN": 0.458, "PBEsol": 0.447, "RPBE": 0.41}, {"member": "N (between the sites)", "note": "r²SCAN's are 2.42 Å apart. Its own record lists doubts.", "r²SCAN": 1.313, "PBEsol": 1.302, "RPBE": 1.21}, {"member": "O (between the sites)", "note": "r²SCAN's are 2.15 Å apart. Its own record lists doubts.", "r²SCAN": 2.151, "PBEsol": 2.26, "RPBE": 2.048}, {"member": "S (in place of Ru)", "note": "r²SCAN's are 2.58 Å apart. Its own record lists doubts.", "r²SCAN": 1.414, "PBEsol": 1.353, "RPBE": 1.332}, {"member": "Si (in place of Ru)", "note": "r²SCAN's are 2.38 Å apart. Its own record lists doubts.", "r²SCAN": 0.408, "PBEsol": 0.454, "RPBE": 0.445}, {"member": "Ti (in place of Ru)", "note": "r²SCAN's are 1.98 Å apart. Its own record lists doubts.", "r²SCAN": 0.975, "PBEsol": 0.963, "RPBE": 0.907}], "agreement": {"margin": 0.02, "all methods": {"on_each_member's_sign": {"agree": 12, "disagree": 0}, "on_each_pair's_order": {"agree": 61, "disagree": 3, "too_close_to_tell": 2}}, "PBEsol against r²SCAN": {"on_each_member's_sign": {"agree": 12, "disagree": 0}, "on_each_pair's_order": {"agree": 62, "disagree": 1, "too_close_to_tell": 3}, "mean_difference": -0.0143, "mean_absolute_difference_as_percent_of_the_mean_size": 3.9, "mean_absolute_difference_in_changes_between_members_as_percent_of_their_mean_size": 9.8}, "RPBE against r²SCAN": {"on_each_member's_sign": {"agree": 12, "disagree": 0}, "on_each_pair's_order": {"agree": 61, "disagree": 3, "too_close_to_tell": 2}, "mean_difference": -0.0732, "mean_absolute_difference_as_percent_of_the_mean_size": 7.7, "mean_absolute_difference_in_changes_between_members_as_percent_of_their_mean_size": 10.7}}}]}